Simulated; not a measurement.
{"formula": "Sc2AlGe", "space_group": "P2_1/m", "property": "electric field gradients and quadrupole couplings", "method": {"name": "r²SCAN", "program": "dft", "known_error": "In our tests on 74 crystals, 83 quadrupole couplings of various elements lay typically 10% from the measured ones, and within 25% four times in five, though small ones can be far off."}, "notes": ["The gradients are for atoms at rest. Vzz is the tensor's principal value of largest size. A coupling is the size of eQVzz/h, for the isotope's tabulated quadrupole moment Q (Stone, IAEA, INDC(NDS)-0833, 2021). A site's number counts its element's sites in the structure's order."], "caution": "Some of these results are doubtful; see the notes after them.", "values": {"sites": {"Sc1": {"Vzz_1e21_V_per_m2": 1.02, "asymmetry": 0.42, "isotope": "45Sc", "quadrupole_coupling_size_MHz": 5.4, "highest_NQR_line_MHz": 1.14}, "Sc2": {"Vzz_1e21_V_per_m2": 0.9, "asymmetry": 0.07, "isotope": "45Sc", "quadrupole_coupling_size_MHz": 4.78, "highest_NQR_line_MHz": 1.02}, "Al": {"Vzz_1e21_V_per_m2": -1.91, "asymmetry": 0.93, "Vzz_axis": "at 84° to its shortest bond (to Ge)", "isotope": "27Al", "quadrupole_coupling_size_MHz": 6.77, "highest_NQR_line_MHz": 1.81}, "Ge": {"Vzz_1e21_V_per_m2": 1.91, "asymmetry": 0.14, "isotope": "73Ge", "quadrupole_coupling_size_MHz": 9.06, "highest_NQR_line_MHz": 1.51}}}, "structure": {"cell": {"a": 5.51, "b": 3.82, "c": 7.972, "beta": 107.43}, "sites": [["Sc", "2e", 0.1939, 0.25, 0.4235], ["Sc", "2e", 0.7145, 0.25, 0.9352], ["Al", "2e", 0.6238, 0.25, 0.2925], ["Ge", "2e", 0.1327, 0.25, 0.7944]], "relaxed_in": "r²SCAN", "starting_structure": "a calculated one from the Alexandria database"}, "ground_state": {"method": "r²SCAN", "program": "dft", "energy_above_hull_meV_per_atom": 83, "magnetic_order": "none"}, "notes_on_the_results": {"notes": ["By Löwdin's projections, Al's p orbital along the axis of Vzz holds 1.01 electrons, and the two across it 0.79 each on average. These counts move charge from anions to cations, so they compare only between sites with like neighbours, and to about 0.03 electron. In our tests such counts followed large changes of a gradient, but not always those of about 10%.", "At Sc1, Sc2 and Ge, a coarser mesh of k-points may change the gradient by up to a quarter, or by 0.04 × 10²¹ V/m² where it is small.", "Where the asymmetry is near 1, Vzz's sign and axis say little."]}, "run_times": {"this_property": ["r²SCAN single point with electric field gradients, 2 runs (8 atoms): 13 s (1,176 k-points) and 63 s (2,464 k-points) on 16 vCPUs.", "r²SCAN single point (8 atoms, 560 k-points): 10 s on 16 vCPUs (AMD EPYC).", "Together these used 23 vCPU-minutes."]}}